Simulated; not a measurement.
{"formula": "Ca2PaPuO8", "space_group": "Cmmm", "property": "magnetic ground state among collinear orders", "method": {"name": "r²SCAN", "program": "dft", "known_error": "On compounds of Ce, Yb and the actinides in our tests, it told rightly whether a magnet has a net moment or is an antiferromagnet in 29 of 41, and gave moments to 30 of 43 that have no magnetic order."}, "notes": ["The moments are spins alone, and a site's is that within a sphere whose radius is about 0.4 of its atom's shortest bond.", "A label such as O2 counts that element's sites, in the structure's order.", "The values with spin–orbit coupling rest on a further run, with no atom moved and the spins started along c. All the others leave it out. A small change in an actinide's spin doesn't show that the coupling matters little.", "Few compounds of Pa have been made, so a missing competing phase is likelier than usual.", "A partly filled 5f shell has several states in r²SCAN, and a calculation can end in one that is up to 0.1 eV per atom above the lowest, with another gap and another ranking of the magnetic orders.", "The moments on plutonium are the spins alone, without the orbital moment, which opposes the spin and is usually as large or larger. The real moments on plutonium, and their order, may be quite different, or they may vanish.", "r²SCAN puts the filled 5f levels of plutonium too high and the empty ones too low, so the real gap may be much wider than r²SCAN's, as it was by 1.5 to 2 eV in our tests of three dioxides.", "With spin–orbit coupling a gap in r²SCAN is usually too narrow, so it needn't be nearer the real one than the gap without."], "caution": "Some of these results are doubtful; see the notes after them.", "values": {"magnetic_order": "ferromagnetic", "kind_of_order_is_decided_in_this_method": false, "net_moment_μB_per_formula_unit": 1.0, "magnetisation_T": 0.065, "site_moments_μB": {"Pu": 1.09, "O2": -0.05, "O3": -0.06}, "with_spin_orbit": {"sizes_of_spin_moments_μB": {"Pu": 0.99}, "net_spin_moment_μB_per_formula_unit": 0.95}, "without_it_on_the_same_k_points": {"sizes_of_spin_moments_μB": {"Pu": 1.09}, "net_spin_moment_μB_per_formula_unit": 1.0}, "list_of_orders": [{"order": "spins opposed in half of the Pu–Pu pairs at 5.02 Å and all at 7.08 Å", "energy_meV_per_magnetic_atom": -0.2}, {"order": "spins opposed in half of the Pu–Pu pairs at 5.02 Å and none at 7.08 Å", "energy_meV_per_magnetic_atom": -0.2}, {"order": "spins opposed in none of the Pu–Pu pairs at 5.02 Å and all at 7.08 Å", "energy_meV_per_magnetic_atom": -0.1}, {"order": "parallel spins", "energy_meV_per_magnetic_atom": 0}, {"order": "spins opposed in all of the Pu–Pu pairs at 5.02 Å and none at 7.08 Å", "energy_meV_per_magnetic_atom": 0.1}]}, "structure": {"cell": {"a": 6.939, "b": 7.251, "c": 7.083}, "sites": [["Ca", "4k", 0, 0, 0.2498], ["Pa", "2b", 0.5, 0, 0], ["Pu", "2c", 0.5, 0, 0.5], ["O", "4g", 0.2113, 0, 0], ["O", "4h", 0.2279, 0, 0.5], ["O", "8n", 0, 0.3225, 0.2713]], "relaxed_in": "r²SCAN", "starting_structure": "a calculated one from the Alexandria database"}, "ground_state": {"method": "r²SCAN", "program": "dft", "energy_above_hull_meV_per_atom": 68}, "notes_on_the_results": {"notes": ["By their coarse meshes of k-points, the list's energies can be several meV off.", "The lowest orders that were compared lie within 1 meV per magnetic atom of each other, so in this method the crystal would order only below about 10 K, if at all, unless other pairs of spins couple more strongly.", "The magnetic order is undecided, since the lowest states are too close to rank with confidence. One of them has opposed spins and no net moment, and the values are for another.", "No state is clearly lower than this one, of those found from seven collinear starts. The list's distances and energies, per Pu, are from rougher runs with fewer k-points, on the structure relaxed from parallel spins. With the full k-points, and relaxed only where that promised a gain, the best other state lies 0.2 meV per Pu lower. That is so slight that parallel spins are shown by convention. The list leaves out further states, from +0.1 up."]}}